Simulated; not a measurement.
{"formula": "LaNi", "space_group": "Cmcm", "property": "relaxed structure and ground state", "method": {"name": "revPBE", "program": "dft", "in_general": "The crystal is relaxed with density functional theory in a plane-wave PAW code, using revPBE, a GGA functional, with spin. DFT starts from a learned potential's guess (PET-MAD or PET-OMat) where that lies near the starting structure, and from the starting structure too where the guess goes far. A few collinear magnetic orders are tried wherever a moment survives, and the relaxation keeps the starting symmetry unless such an order lowers it. All this is at 0 K, for perfectly ordered crystals, without zero-point energy, spin–orbit coupling, a Hubbard U or long-range dispersion forces."}, "structure": {"cell": {"a": 3.894, "b": 11.028, "c": 4.414}, "sites": [["La", "4c", 0, 0.1338, 0.25], ["Ni", "4c", 0, 0.4269, 0.25]], "relaxed_in": "revPBE", "starting_structure": "a calculated one from the Materials Project", "before_relaxation": {"space_group": "Cmcm", "cell": {"a": 3.81, "b": 10.904, "c": 4.363}, "sites": [["La", "4c", 0, 0.1335, 0.25], ["Ni", "4c", 0, 0.4272, 0.25]]}}, "values": {"volume_Å3_per_atom": 23.69, "density_g_per_cm3": 6.92, "formation_energy_eV_per_atom": -0.329, "band_gap_eV": 0.0, "magnetic_order": "none"}, "notes_on_the_results": {"notes": ["Relaxed LaNi: space group Cmcm, 4 atoms in the primitive cell, 23.69 Å³ per atom, 6.92 g/cm³", "Neighbours: La has 7 Ni (2 at 3.00, 4 at 3.02 and 1 at 3.23 Å) and 8 La (2 at 3.68, 2 at 3.89 and 4 at 3.90 Å). Ni has 2 Ni at 2.73 Å and 7 La (2 at 3.00, 4 at 3.02 and 1 at 3.23 Å).", "Formation energy: −0.329 eV per atom, from double hcp La (space group P6_3/mmc) and ferromagnetic fcc Ni (space group Fm-3m).", "Magnetism: no moments. No lower state came from starting with parallel or opposed spins.", "Band gap (revPBE): none, so it is a metal. The density of states at the Fermi level, averaged over about 0.1 eV, is 0.84 per eV per atom."]}, "run_times": {"this_calculation": ["revPBE single point, 16 runs: from 5 s (4 atoms, 320 k-points, light settings) to 16 s (8 atoms, 160 k-points, spin-polarised, light settings) on 4 vCPUs, summing to 2.7 min.", "revPBE relaxation (4 atoms, 400 k-points, 6 steps): 18 s on 4 vCPUs (AMD EPYC).", "revPBE relaxation (4 atoms, 2,160 k-points, 5 steps): 11 s on 16 vCPUs (AMD EPYC).", "revPBE single point with band energies (4 atoms, 480 k-points, bands at 358 k-points): 10 s on 4 vCPUs (AMD EPYC).", "Together these used 16 vCPU-minutes."]}}